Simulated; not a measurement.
{"formula": "IrPt3B2", "space_group": "C2/m", "property": "electric field gradients and quadrupole couplings", "method": {"name": "r²SCAN", "program": "dft", "known_error": "These runs use's own PAW data, which differ from the ground state's."}, "notes": ["The gradients are for atoms at rest. Vzz is the tensor's principal value of largest size. A coupling is the size of eQVzz/h, for the isotope's tabulated quadrupole moment Q (Stone, IAEA, INDC(NDS)-0833, 2021). A site's number counts its element's sites in the structure's order.", "Spin–orbit coupling is left out, which can move the gradients at and beside Ir and Pt. In our tests it moved some heavy elements' by next to nothing, and Bi's in Bi₂Se₃ by over half."], "caution": "The crystal's structure or ground state is in some doubt; see the notes after the results.", "values": {"sites": {"Ir": {"Vzz_1e21_V_per_m2": -18.7, "asymmetry": 0.01, "Vzz_axis": "at 78° to its shortest bond (to B)", "isotope": "191Ir", "quadrupole_coupling_size_MHz": 369, "highest_NQR_line_MHz": 184}, "Pt1": {"Vzz_1e21_V_per_m2": -17.1, "asymmetry": 0.24}, "Pt2": {"Vzz_1e21_V_per_m2": -13.9, "asymmetry": 0.05}, "Pt3": {"Vzz_1e21_V_per_m2": -10.6, "asymmetry": 0.4}, "B1": {"Vzz_1e21_V_per_m2": -0.74, "asymmetry": 0.51, "isotope": "11B", "quadrupole_coupling_size_MHz": 0.722, "highest_NQR_line_MHz": 0.376}, "B2": {"Vzz_1e21_V_per_m2": 0.86, "asymmetry": 0.43, "isotope": "11B", "quadrupole_coupling_size_MHz": 0.845, "highest_NQR_line_MHz": 0.436}}}, "structure": {"cell": {"a": 12.35, "b": 3.447, "c": 7.913, "beta": 113.1}, "sites": [["Ir", "4i", 0.07, 0, 0.1859], ["Pt", "4i", 0.1798, 0, 0.5535], ["Pt", "4i", 0.2978, 0, 0.9206], ["Pt", "4i", 0.4379, 0, 0.3027], ["B", "4i", 0.1109, 0, 0.9253], ["B", "4i", 0.3731, 0, 0.6441]], "relaxed_in": "r²SCAN", "starting_structure": "a calculated one from the Alexandria database"}, "ground_state": {"method": "r²SCAN", "program": "dft", "energy_above_hull_meV_per_atom": 43, "magnetic_order": "none"}, "notes_on_the_results": {"notes": ["By Löwdin's projections in the DFT code, Ir's d orbitals hold 7.87 electrons, and dxy + dx²−y² − (dxz + dyz)/2 − dz² is −0.05, with z along the axis of Vzz. These counts move charge from anions to cations, so they compare only between sites with like neighbours, and to about 0.03 electron. A positive imbalance makes Vzz more positive, but uneven p orbitals, which aren't counted, often outweigh it.", "The gradient at Pt1, Pt2 and Pt3 is what is left of large parts that cancel.", "The gradient at Ir is less sure than the known error says.", "At Pt1, Pt2, Pt3, B1 and B2, a coarser mesh of k-points may change the gradient by up to a quarter, or by 0.04 × 10²¹ V/m² where it is small.", "We haven't compared a gradient at Pt1, Pt2 and Pt3 with measurement, so the known error doesn't cover it.", "The remaining notes are on the crystal's structure and ground state.", "Started from a learned potential's guess instead, DFT relaxes the crystal into another form, with space group C2/m and 13.02 Å³ per atom, which is 21 meV per atom lower, and which the energy above the hull doesn't count."]}, "run_times": {"this_property": ["r²SCAN single point with electric field gradients (12 atoms, 1,323 k-points): 2.0 min on 4 vCPUs (Intel Xeon).", "r²SCAN single point with electric field gradients on a coarser k-mesh as a check (12 atoms, 756 k-points): 2.1 min on 4 vCPUs (Intel Xeon).", "r²SCAN single point (12 atoms, 756 k-points): 28 s on 16 vCPUs (AMD EPYC).", "Together these used 24 vCPU-minutes."]}}